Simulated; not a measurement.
{"series": "Defects on Si's site in 4H-SiC, at a charge of +2, as scatterers of heat", "what_changes": "the guest", "about": "These values are gathered from the members' own records, and the series may have further members that aren't given here. A pair of members is compared in the methods that have both. The methods disagree on it if two put it in opposite orders, each by more than any stated margin, and it's otherwise too close to tell if one is within that margin. Signs are counted likewise. A percentage is null where the mean size is within the margin. Agreement between methods doesn't show that they're right.", "quantities": [{"quantity": "the thermal resistivity that 1e20 defects per cm³ add at 300 K, in m K/kW", "methods_and_checks": ["Each value is from VASP's force constants in that method, our T-matrix for one defect, and phono3py's Boltzmann equation, with our own sum over the three lowest branches. HSE06 and PBEsol take part of their force constants from r²SCAN, so the three aren't independent. Scattering by free carriers is left out, and for dopants that give them the measured added resistivity is typically four times r²SCAN's. For other impurities r²SCAN's is typically off by a factor of 1.6, either way. Both missed our pass mark of 1.5. Defects nearly always lower the conductivity, so the tally of signs says little here."], "members": [{"member": "a vacancy, at 2a (0, 0, 0)", "note": "It's rough in every method, for a reason that its own record gives.", "r²SCAN": 5.18, "HSE06": 5.64, "PBEsol": 5.83}, {"member": "a vacancy, at 2b (0.3333, 0.6667, 0.25)", "r²SCAN": 5.42, "HSE06": 5.8, "PBEsol": 5.92}, {"member": "Fe", "note": "It's at 2b (0.3333, 0.6667, 0.25).", "r²SCAN": 2.2, "HSE06": 2.47, "PBEsol": 2.32}, {"member": "Mo", "note": "It's at 2a (0, 0, 0).", "r²SCAN": 4.04, "HSE06": 3.95, "PBEsol": 4.43}, {"member": "Pd", "note": "It's at 2b (0.3333, 0.6667, 0.25).", "r²SCAN": 4.16, "HSE06": 4.11, "PBEsol": 4.49}, {"member": "W", "note": "It's at 2a (0, 0, 0).", "r²SCAN": 6.25, "HSE06": 6.1, "PBEsol": 6.63}, {"member": "Pt", "note": "It's at 2b (0.3333, 0.6667, 0.25).", "r²SCAN": 5.48, "HSE06": 5.4, "PBEsol": 5.81}], "agreement": {"all methods": {"on_each_member's_sign": {"agree": 7, "disagree": 0}, "on_each_pair's_order": {"agree": 19, "disagree": 2}}, "HSE06 against r²SCAN": {"on_each_member's_sign": {"agree": 7, "disagree": 0}, "on_each_pair's_order": {"agree": 19, "disagree": 2}, "mean_difference": 0.106, "mean_absolute_difference_as_percent_of_the_mean_size": 4.5, "mean_absolute_difference_in_changes_between_members_as_percent_of_their_mean_size": 19.2}, "PBEsol against r²SCAN": {"on_each_member's_sign": {"agree": 7, "disagree": 0}, "on_each_pair's_order": {"agree": 19, "disagree": 2}, "mean_difference": 0.386, "mean_absolute_difference_as_percent_of_the_mean_size": 8.2, "mean_absolute_difference_in_changes_between_members_as_percent_of_their_mean_size": 12.2}}}, {"quantity": "the fall in the conductivity, as a mean over directions, at 300 K with 1e20 defects per cm³, in per cent", "methods_and_checks": ["Each value is from VASP's force constants in that method, our T-matrix for one defect, and phono3py's Boltzmann equation, with our own sum over the three lowest branches. HSE06 and PBEsol take part of their force constants from r²SCAN, so the three aren't independent. Scattering by free carriers is left out, and for dopants that give them the measured added resistivity is typically four times r²SCAN's. For other impurities r²SCAN's is typically off by a factor of 1.6, either way. Both missed our pass mark of 1.5. Defects nearly always lower the conductivity, so the tally of signs says little here."], "members": [{"member": "a vacancy, at 2a (0, 0, 0)", "note": "It's rough in every method, for a reason that its own record gives.", "r²SCAN": 68.1, "HSE06": 71.9, "PBEsol": 70.7}, {"member": "a vacancy, at 2b (0.3333, 0.6667, 0.25)", "r²SCAN": 69.1, "HSE06": 72.5, "PBEsol": 71.1}, {"member": "Fe", "note": "It's at 2b (0.3333, 0.6667, 0.25).", "r²SCAN": 47.6, "HSE06": 52.8, "PBEsol": 49.0}, {"member": "Mo", "note": "It's at 2a (0, 0, 0).", "r²SCAN": 62.5, "HSE06": 64.2, "PBEsol": 64.8}, {"member": "Pd", "note": "It's at 2b (0.3333, 0.6667, 0.25).", "r²SCAN": 63.1, "HSE06": 65.1, "PBEsol": 65.1}, {"member": "W", "note": "It's at 2a (0, 0, 0).", "r²SCAN": 72.0, "HSE06": 73.5, "PBEsol": 73.3}, {"member": "Pt", "note": "It's at 2b (0.3333, 0.6667, 0.25).", "r²SCAN": 69.3, "HSE06": 71.0, "PBEsol": 70.7}], "agreement": {"margin": 1.0, "all methods": {"on_each_member's_sign": {"agree": 7, "disagree": 0}, "on_each_pair's_order": {"agree": 16, "disagree": 0, "too_close_to_tell": 5}}, "HSE06 against r²SCAN": {"on_each_member's_sign": {"agree": 7, "disagree": 0}, "on_each_pair's_order": {"agree": 16, "disagree": 0, "too_close_to_tell": 5}, "mean_difference": 2.76, "mean_absolute_difference_as_percent_of_the_mean_size": 4.3, "mean_absolute_difference_in_changes_between_members_as_percent_of_their_mean_size": 18.3}, "PBEsol against r²SCAN": {"on_each_member's_sign": {"agree": 7, "disagree": 0}, "on_each_pair's_order": {"agree": 17, "disagree": 0, "too_close_to_tell": 4}, "mean_difference": 1.86, "mean_absolute_difference_as_percent_of_the_mean_size": 2.9, "mean_absolute_difference_in_changes_between_members_as_percent_of_their_mean_size": 6.8}}}, {"quantity": "the guest's mean stiffness against being moved alone, as a change in per cent from that of the atom that it replaces", "methods_and_checks": ["Each value is from VASP's force constants in that method, our T-matrix for one defect, and phono3py's Boltzmann equation, with our own sum over the three lowest branches. HSE06 and PBEsol take part of their force constants from r²SCAN, so the three aren't independent. Scattering by free carriers is left out, and for dopants that give them the measured added resistivity is typically four times r²SCAN's. For other impurities r²SCAN's is typically off by a factor of 1.6, either way. Both missed our pass mark of 1.5."], "members": [{"member": "Fe", "note": "It's at 2b (0.3333, 0.6667, 0.25).", "r²SCAN": -17.0, "HSE06": -30.0, "PBEsol": -8.0}, {"member": "Mo", "note": "It's at 2a (0, 0, 0).", "r²SCAN": 26.0, "HSE06": 26.0, "PBEsol": 27.0}, {"member": "Pd", "note": "It's at 2b (0.3333, 0.6667, 0.25).", "r²SCAN": -38.0, "HSE06": -39.0, "PBEsol": -36.0}, {"member": "W", "note": "It's at 2a (0, 0, 0).", "r²SCAN": 47.0, "HSE06": 48.0, "PBEsol": 48.0}, {"member": "Pt", "note": "It's at 2b (0.3333, 0.6667, 0.25).", "r²SCAN": -26.0, "HSE06": -24.0, "PBEsol": -22.0}], "agreement": {"margin": 2.0, "all methods": {"on_each_member's_sign": {"agree": 5, "disagree": 0}, "on_each_pair's_order": {"agree": 9, "disagree": 1}}, "HSE06 against r²SCAN": {"on_each_member's_sign": {"agree": 5, "disagree": 0}, "on_each_pair's_order": {"agree": 9, "disagree": 1}, "mean_difference": -2.2, "mean_absolute_difference_as_percent_of_the_mean_size": 11.0, "mean_absolute_difference_in_changes_between_members_as_percent_of_their_mean_size": 14.4}, "PBEsol against r²SCAN": {"on_each_member's_sign": {"agree": 5, "disagree": 0}, "on_each_pair's_order": {"agree": 10, "disagree": 0}, "mean_difference": 3.4, "mean_absolute_difference_as_percent_of_the_mean_size": 11.0, "mean_absolute_difference_in_changes_between_members_as_percent_of_their_mean_size": 8.6}}}]}